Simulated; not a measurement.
{"formula": "BaPbP2O7", "space_group": "Pnma", "property": "elastic stiffness", "method": {"name": "r²SCAN, from the stresses under small strains with the atoms relaxed, at 0 K", "program": "dft", "known_error": "In our tests of r²SCAN on semiconductors and insulators without moments, the bulk modulus was typically 6% from the measured one (167 crystals), and the shear modulus 4%, mostly too high (57)."}, "notes": ["The values leave out spin–orbit coupling.", "The remaining notes are on the crystal's structure and ground state.", "The gap in r²SCAN is typically 20 to 30% too narrow, by our tests.", "With spin–orbit coupling a gap in r²SCAN is usually too narrow, so it needn't be nearer the real one than the gap without."], "caution": "Some of these results are doubtful; see the notes after them.", "values": {"bulk_modulus_GPa": null, "shear_modulus_GPa": null, "young_modulus_GPa": null, "poisson_ratio": null, "elastically_stable": null, "elastic_constants_GPa": null, "density_g_per_cm3": 4.98}, "structure": {"cell": {"a": 9.132, "b": 5.63, "c": 13.458}, "sites": [["Ba", "4c", 0.1582, 0.25, 0.2397], ["Pb", "4c", 0.1367, 0.25, 0.9116], ["P", "4c", 0.0429, 0.25, 0.6799], ["P", "4c", 0.2827, 0.25, 0.5342], ["O", "4c", 0.1142, 0.25, 0.5704], ["O", "4c", 0.2768, 0.25, 0.4217], ["O", "4c", 0.3785, 0.25, 0.8366], ["O", "8d", 0.0931, 0.0277, 0.735], ["O", "8d", 0.1434, 0.5261, 0.0742]], "relaxed_in": "r²SCAN", "starting_structure": "a calculated one from the Materials Project"}, "ground_state": {"method": "r²SCAN", "program": "dft", "energy_above_hull_meV_per_atom": 0, "magnetic_order": "none"}, "notes_on_the_results": {"notes": ["A strain of about 1% moves atoms by up to 0.23 Å, too far for the stresses to be taken as linear in it, so there are no reliable elastic constants. The crystal is very soft along that motion, or unstable. Atoms of the site O5, counting that element's sites in the structure's order, move furthest, one of them roughly along [2−1−1], under the strain ε₁ = +1%, ε₄ = +1.5% (x along a and y in the plane of a and b).", "A linear fit to the stresses all the same gives, in GPa, C₁₁ = 107, C₁₂ = 38.4, C₁₃ = 35.3, C₂₂ = 94.4, C₂₃ = 41.1, C₃₃ = 91.2, C₄₄ = −16.7, C₅₅ = 21.5, C₆₆ = 9.1 (atoms relaxed under strains of about 1%, x along a and y in the plane of a and b). By those the crystal would be mechanically unstable, but such a fit can't show that it is. These numbers may be far off, and don't count as results.", "The remaining notes are on the crystal's structure and ground state.", "The ground state's band edges weren't searched for again with spin–orbit coupling, so its gap with that may be too wide."]}, "run_times": {"this_property": ["r²SCAN relaxation in a fixed cell for the elastic constants, 6 runs (44 atoms, 36 k-points): from 48 s (8 steps) to 1.8 min (10 steps) on 16 vCPUs, summing to 6.8 min."]}}